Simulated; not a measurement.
{"formula": "Zn4Ga5Al2", "space_group": "Immm", "property": "orbital make-up of the electronic states", "method": {"name": "r²SCAN, with Löwdin's projections of the states", "program": "our DFT code", "known_error": "In our tests on 61 crystals, our DFT code and VASP agreed within 0.05 eV on a centre and 1 point on a share nine times in ten, but another choice of orbitals often changes a share by 10 to 60% of itself, and typically moves a centre by 0.1 eV, or by 0.3 for an early metal's d and 0.7 for a metal's p."}, "notes": ["Our DFT code projects the states on free atoms' orbitals, made orthogonal by Löwdin's method, and our own script averages over energy, so counts and shares are approximate.", "A shell's centre is the mean energy of the middle 80% of its filled states, over all its element's atoms, and its marks are the means around their 10% and 90% points. Its count includes its share of the bonds, so a formally empty shell has one too.", "In our tests against measurement (in arXiv:1505.05245 and arXiv:2007.11150), r²SCAN put the d states of Zn and Cd 1.6 to 3.2 eV too high.", "Energies are from the Fermi level, and states are counted down to −17 eV. A shell may have gaps between its marks, so its centre is a mean and needn't be a level. Weight in a distant band can pull a mark far out, and the centre too.", "Densities of states are of both spins, and are converged to about 5%, except beside narrow peaks and in dips. Those at the Fermi level are averaged over about 0.1 eV, so beside a steep edge they take in its tail.", "The rest of the states lies in shells that aren't named, such as most elements' outer s, or in no orbital, as between the atoms. Most metals' empty p shells aren't projected on, so their neighbours' counts and shares take in part of that weight."], "structure": {"cell": {"a": 3.268, "b": 8.081, "c": 13.996}, "sites": [["Zn", "4g", 0, 0.2653, 0], ["Zn", "4i", 0, 0, 0.4146], ["Ga", "2b", 0, 0.5, 0.5], ["Ga", "8l", 0, 0.3326, 0.1947], ["Al", "4i", 0, 0, 0.1542]], "relaxed_in": "r²SCAN", "starting_structure": "a calculated one from the Alexandria database"}, "values": {"filled_shells": {"Zn 3d": {"electrons_per_atom": 10.0, "centre_eV": -7.85, "lower_mark_eV": -8.5, "upper_mark_eV": -7.4}, "Ga 4s": {"electrons_per_atom": 1.2, "centre_eV": -6.21, "lower_mark_eV": -10.4, "upper_mark_eV": -1.4}, "Ga 4p": {"electrons_per_atom": 2.4, "centre_eV": -4.1, "lower_mark_eV": -8.9, "upper_mark_eV": -0.7}, "Al 3p": {"electrons_per_atom": 1.9, "centre_eV": -4.59, "lower_mark_eV": -9.6, "upper_mark_eV": -0.9}}, "states_at_the_fermi_level_per_eV_per_atom": 0.3, "mean_states_per_eV_per_atom_in_ranges_from_the_fermi_level": {"−1.5 to 0 eV": 0.32, "−0.3 to 0 eV": 0.3, "0 to 0.3 eV": 0.31, "0 to 1.5 eV": 0.34}, "shares_at_the_fermi_level_percent": {"Ga 4p": 45, "Ga 4s": 12, "Al 3p": 12, "Zn 3d": 1, "the rest": 29}, "states_at_the_fermi_level_per_eV_per_atom_of_its_element": {"Zn 3d": 0.008, "Ga 4s": 0.08, "Ga 4p": 0.3, "Al 3p": 0.2}}, "ground_state": {"method": "r²SCAN", "program": "our DFT code", "energy_above_hull_meV_per_atom": 122, "magnetic_order": "none"}, "notes_on_the_results": {"notes": ["Within 1.5 eV of the Fermi level the density of states, per eV and atom and averaged over about 0.1 eV, is highest (0.38) at the upper end of that range. Within 1.5 eV of the Fermi level it is lowest (0.29) at −0.05 eV."]}, "run_times": {"this_property": ["Our DFT code, r²SCAN single point with density of states (11 atoms, 11×11×11 k-mesh, 21×21×21 k-mesh for the density of states): 1.9 min on 16 vCPUs (Intel Xeon)."]}}